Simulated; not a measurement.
{"title": "A matched pair for the selective deposition of W: W(CO)₆, with SiMe₃(NMe₂) as the inhibitor, on W(110) and on Si₃N₄", "precursor": "W(CO)₆ [hexacarbonyltungsten]", "inhibitor": "SiMe₃(NMe₂) [(dimethylamino)trimethylsilane]", "co-reactant": "H₂ [hydrogen]", "series": ["Selective deposition: each precursor, after SiMe₃(NMe₂) [(dimethylamino)trimethylsilane], on two surfaces. The first is bare W(110), and the second is amorphous Si₃N₄ with 4.3 NH₂ and 4.3 NH per nm²"], "method": "Plane-wave PAW DFT, on periodic slabs. Learned potentials quenched any glass and proposed the poses and paths, and r²SCAN+rVV10 refined the lowest, so it gives the structures, bond lengths and charges. The other functionals' energies are single points on those structures, with hybrids only where the slab has a gap. A lower pose or path may exist, and only a few sorts of first reaction were searched. On a layer those were up to three sorts at what is left of the surface, and one attack on the inhibitor.", "known_errors": "Such calculations failed our test of whether they predict a measured selectivity. A kinetic rule, which we fixed beforehand, turned their energies into a call of growth on one surface, on the other, or with no selectivity. It was right for 22 of 50 published cases (44%), where always saying “no selectivity” is right for 25. Of the 25 selective cases it got 6 and had 3 backwards, and it called 9 of the other 25 selective. Where all the functionals agreed it was right for 19 of 38. On 24 further cases it got 11, as does that same guess. This tests the slabs, the energies and that rule together, and says nothing of any one energy's accuracy. The simpler comparisons of rates that are given here weren't tested themselves, and neither they nor the methods' agreement should be read as a forecast of whether or where a film grows. Each surface is one small, ideal patch, which is taken to stay as it is. A rate is that of the most reactive site that was found, however scarce, so a face with few such sites can seem as reactive as one with many. Steps, grain boundaries, dirt, later reactions, the precursor's decomposition in the gas and the growth of nuclei are left out, so a ratio of first steps' rates isn't a film's selectivity. This method's transition states missed our check against measurements: r²SCAN+rVV10 put 18 of 19, mostly of small molecules on silicon and metals, lower against the gas than experiments do, and was off by 0.38 eV on average (76% of their mean size, or 3.7 decades in a rate at 250 °C), and rev-vdW-DF2 by 0.30 eV (59%). A second check judged r²SCAN+rVV10's mean errors by pass marks that we fixed beforehand. Its measurements are mostly of small molecules, and its desorptions mostly of weakly bound ones, near 200 K. The 55 free-energy barriers to desorption from metals were 22% off, mostly too high, which passes, but is no better than guessing one value for all (rev-vdW-DF2 was 30% off, mostly too low, and misses). Without Au and Ag r²SCAN+rVV10's error is 32%, which would miss. The 31 on bare oxides and graphite were 18% off, which passes (rev-vdW-DF2 was 29% off, and misses). The 20 prefactors of desorption were 1.5 decades off, mostly too high, which only just passes, but is no better than guessing one value for all. The 16 free-energy barriers to a first reaction on metals were 26% off, mostly too low, which misses (rev-vdW-DF2 was 26% off, mostly too low, and misses). The 14 free-energy barriers to a layer's decomposition on metals were 51% off, mostly too high, which misses, and is no better than guessing one value for all (rev-vdW-DF2 was 50% off, and misses). The worst was four times too high, in a perfect layer that left its fragments no free site, and 3 more layers gave no value. The 10 chances that a precursor reacts at a collision were 4.2 decades off, too high in 8, which misses, and is no better than guessing one value for all (rev-vdW-DF2 was 4.0 decades off, too high in 8, and misses). About half of those references are our estimates from the dose that saturates a face, whereas the calculation is for its best site. The 12 chances that H₂ or CH₄ reacts at a collision with a metal were 1.6 decades off, too high in 12, which passes (rev-vdW-DF2 was 1.0 decades off, too high in 10, and passes). The 43 full layers' densities were 27% off, which misses. On metals the outcome was right for 42 of 43 molecules that react on heating, and 18 of 27 that leave whole, which misses. Another 5 of its slowest cases hadn't ended. No rate was checked for a precursor of Mo, Ru or Hf, on a native oxide, or for any precursor on a layer. The Si₃N₄ slab isn't in its lowest form. The values here count from the slab as it was prepared, unless they say otherwise.", "definitions": "Energies are electronic ones, in eV, with no zero-point term. A binding energy, a top and a reaction energy count from the surface and the molecule apart, and are negative where they lie lower. A reaction's top is its highest saddle, or what stands in for one, and its products may lie higher still. Its barrier is that top above the whole molecule's bound state, as it's given. No barrier was searched between that state and the gas or a path's start, so the desorption barrier is taken as the binding's size. A reaction's values are those of the site where its path was followed, and its product may lie lower at another. A table of the fastest reaction's rates takes each method's own fastest at each temperature. But on a layer each reaction's way in from the gas was followed too, and gives the top where it's the harder step. A layer's loss counts from the intact layer, with any co-reactant apart. It's that of one of the better-held molecules, so a weaker one may go sooner, and the last ones later. A method that has no value for it is given r²SCAN+rVV10's in the fates. Those and the uptakes are a freshly dosed layer's, before any co-reactant. A star marks what is bound to the surface, and ·H a molecule or ligand that has taken up a hydrogen.", "rates": {"about": "Rates are by transition-state theory, from each named method's energies on r²SCAN+rVV10's structures, with a value for each temperature. The spread is the range of the methods' logarithms. rev-vdW-DF2 and optB88-vdW are close kin, so their agreement shows little. Gases are ideal, with their translation, rigid rotation, symmetry number and spin. Calculated vibrations are r²SCAN+rVV10's harmonic ones, of the whole molecule and of the surface's light atoms that it engages. A small imaginary one counts as real, and any under 50 cm⁻¹ is raised to that. Estimated vibrations come from a rule of ours, which turns a gas's rigid motions into soft vibrations and is fitted to calculated ones, so their prefactors are only typical ones. On 919 calculated states, most of them outside that fit, it misses the free energy's thermal part by 12% on average (about 13-fold in a rate at 280 °C), and by far more with bulky ligands, so it's shifted to match a like calculated state where there is one. For a bulky precursor that is bonded or reacting on an insulator's layer, that shift instead comes from fits of ours to how tightly its structure is held, made on about 4,000 calculated states. With each face left out in turn, they miss those states' thermal part by 5% on average (about threefold in a rate at 250 °C). They're less sure in the most crowded states, and at a top that is no saddle. On a conductor's layer the same fits are used, and are less sure, since they were made on insulators. They're corrected there by half of their mean miss on the clean face, for that precursor or else for others. Every site is taken to cover 0.2 nm², to match the calculated one, to ignore its neighbours and to trap each molecule that strikes it while it's empty. Desorption follows from that by detailed balance. “At once” marks a constant over kT/h, about 10¹³ s⁻¹, where this theory fails and no spread is given. A reaction's rate is how fast an unreacted site is converted for good, if that were its only reaction. A product can fall back until its by-product leaves, or until a further step uses it up, which is assumed to take a second. Only the time that a site spends unreacted is counted, so a rate can exceed that step's. A reaction with no barrier, whose product lies below the bound molecule, is taken straight from the gas, with no wait as that molecule, so its rate is an upper limit. A layer's group that leaves as a molecule counts as lost only once it's in the gas. An H atom that splits off an arriving molecule on a metal is assumed not to return. The rate includes the wait for a molecule, so it can't exceed the collisions, and methods that all reach that limit may still differ on the barrier. Tunnelling, other conformers and a weakly bound molecule's free gliding are left out, so the spread isn't the whole error. These are single steps on an ideal face, and not rates of growth.", "celsius": [150, 250, 350], "pressures_Pa": {"precursor": 10, "inhibitor": 100, "co-reactant": 100}}, "surfaces": {"W(110)": {"is": "bare W(110)", "work_function_eV": {"r²SCAN+rVV10": 4.99}}, "Si₃N₄": {"is": "amorphous Si₃N₄ with 4.3 NH₂ and 4.3 NH per nm²", "note": "This is one patch of 1.2 nm² of one glass, whose sites differ from each other and from other patches'. Its top has tetrahedra that share an edge, which may be unusually reactive.", "slab's_band_edges_from_the_vacuum_eV": {"r²SCAN+rVV10": {"highest_filled": -4.53, "lowest_empty": -0.76}, "HSE06-D3(BJ)": {"highest_filled": -5.15, "lowest_empty": -0.75}}}}, "precursor_on_the_clean_surfaces": {"W(110)": {"cell": "1.13 nm², 64 atoms before the gas, 3×3 k-points and 540 eV", "doubts": ["Some of these results are doubtful; see the notes after them."], "whole_molecule": {"held_by": "9 bonds between its C and the face's W, 4 bonds between its W and the face's W and 5 bonds between its O and the face's W", "shortest_distances_Å": {"its C to the face's W": 2.02, "its W to the face's W": 2.71, "its O to the face's W": 2.1}, "its_most_stretched_bond": "W–C, by 26%", "bader_charge_of_the_bound_molecule_e": -3.45, "binding_energy_eV": {"r²SCAN+rVV10": -5.54, "rev-vdW-DF2": -4.77, "optB88-vdW": -4.42, "spread": "1.12 eV (20%)"}, "vibrations": "calculated", "desorption": {"log10_prefactor_per_second_at_250_C": 19.9, "log10_rate_constant_per_second": {"r²SCAN+rVV10": [-46.7, -33.9, -25.3], "rev-vdW-DF2": [-37.5, -26.5, -19.1], "optB88-vdW": [-33.3, -23.1, -16.2], "spread": [13.4, 10.8, 9.1]}}}, "fastest_reaction_by_r²SCAN+rVV10_at_250_C": {"equation": "W(CO)₆ → W(CO)₅* + CO*", "doubts": ["Some of these results are doubtful; see the notes after them."], "sort": "scission of its W–CO bond", "lengths_at_its_top_Å": {"W–C, parting": 2.61}, "bader_charge_of_the_gas's_atoms_at_its_end_e": -3.91, "vibrations": "calculated", "log10_prefactor_per_second_at_250_C": 12.1, "notes_on_the_results": {"doubts": ["Another proposed path, which might be lower, came to nothing in DFT.", "Its reaction energy is that of a lower form of the product, to which no way was calculated."]}}, "notes_on_the_results": {"doubts": ["The bound molecule has a bond far longer than in the gas (W–C, by 26%), so it's only loosely called whole."]}}, "Si₃N₄": {"cell": "1.16 nm², 105 atoms before the gas, 1×1 k-points and 540 eV", "whole_molecule": {"held_by": "no bond or hydrogen bond, going by distances", "shortest_distances_Å": {"its O to the face's H": 2.4}, "bader_charge_of_the_bound_molecule_e": -0.04, "binding_energy_eV": {"r²SCAN+rVV10": -0.58, "rev-vdW-DF2": -0.46, "optB88-vdW": -0.68, "HSE06-D3(BJ)": -0.72, "ωB97M-V": -0.63, "spread": "0.26 eV (45%)"}, "vibrations": "calculated", "desorption": {"log10_prefactor_per_second_at_250_C": 16.9, "log10_rate_constant_per_second": {"r²SCAN+rVV10": [11.3, 12.4, 13.1], "rev-vdW-DF2": [12.6, "at once", "at once"], "optB88-vdW": [10.0, 11.4, 12.2], "HSE06-D3(BJ)": [9.6, 11.0, 11.9], "ωB97M-V": [10.6, 11.9, 12.6], "spread": [3.0, null, null]}}}, "fastest_reaction_by_r²SCAN+rVV10_at_250_C": {"equation": "W(CO)₆ → W(CO)₅* + CO", "sort": "loss of its CO to the gas", "lengths_at_its_top_Å": {"W–C, parting": 2.59, "W–N, forming": 2.79}, "reaction_energy_with_the_by_product_in_the_gas_eV": {"r²SCAN+rVV10": 0.05, "rev-vdW-DF2": 0.12, "optB88-vdW": -0.07, "HSE06-D3(BJ)": -0.14, "ωB97M-V": -0.13, "spread": "0.26 eV"}, "desorption_barrier_of_the_by_product_eV": {"r²SCAN+rVV10": 0.32, "rev-vdW-DF2": 0.3, "optB88-vdW": 0.38, "HSE06-D3(BJ)": 0.36, "ωB97M-V": 0.33, "spread": "0.08 eV (25%)"}, "vibrations": "calculated and estimated", "log10_prefactor_per_second_at_250_C": 12.3}, "other_reactions": [{"equation": "W(CO)₆ → WC₆O₆*, with new covalent bonds", "r²SCAN+rVV10": {"reaction_energy_eV": -1.1}}]}}, "inhibitor_on_the_clean_surfaces": {"W(110)": {"cell": "1.13 nm², 64 atoms before the gas, 3×3 k-points and 510 eV", "whole_molecule": {"held_by": "1 bond between its N and the face's W", "shortest_distances_Å": {"its N to the face's W": 2.41}, "its_most_stretched_bond": "Si–N, by 6%", "bader_charge_of_the_bound_molecule_e": -0.08, "binding_energy_eV": {"r²SCAN+rVV10": -1.38, "rev-vdW-DF2": -1.11, "optB88-vdW": -1.14, "spread": "0.27 eV (20%)"}, "vibrations": "calculated", "desorption": {"log10_prefactor_per_second_at_250_C": 19.1, "log10_rate_constant_per_second": {"r²SCAN+rVV10": [3.1, 6.2, 8.3], "rev-vdW-DF2": [6.4, 8.8, 10.5], "optB88-vdW": [6.1, 8.6, 10.2], "spread": [3.3, 2.6, 2.2]}}}, "fastest_reaction_by_r²SCAN+rVV10_at_250_C": {"equation": "SiMe₃(NMe₂) → C₅H₁₄NSi* + H*, by C–H scission", "doubts": ["Some of these results are doubtful; see the notes after them."], "sort": "scission of one of its C–H bonds", "lengths_at_its_top_Å": {"C–H, parting": 1.39}, "bader_charge_of_the_gas's_atoms_at_its_end_e": -1.13, "vibrations": "calculated", "log10_prefactor_per_second_at_250_C": 12.1, "notes_on_the_results": {"doubts": ["Its reaction energy is that of a lower form of the product, to which no way was calculated."]}}, "other_reactions": [{"equation": "SiMe₃(NMe₂) → SiMe₃* + NMe₂*", "doubts": ["Some of these results are doubtful; see the notes after them."], "notes_on_the_results": {"doubts": ["No path was found.", "On its path the molecule comes near its periodic image, so the values include that contact."]}}]}, "Si₃N₄": {"cell": "1.16 nm², 105 atoms before the gas, 1×1 k-points and 510 eV", "whole_molecule": {"held_by": "1 hydrogen bond between its N and the face's H", "shortest_distances_Å": {"its N to the face's H": 2.12}, "bader_charge_of_the_bound_molecule_e": 0.01, "binding_energy_eV": {"r²SCAN+rVV10": -0.71, "rev-vdW-DF2": -0.63, "optB88-vdW": -0.85, "HSE06-D3(BJ)": -0.76, "ωB97M-V": -0.79, "spread": "0.22 eV (31%)"}, "vibrations": "calculated", "desorption": {"log10_prefactor_per_second_at_250_C": 17.7, "log10_rate_constant_per_second": {"r²SCAN+rVV10": [10.6, 12.0, 12.9], "rev-vdW-DF2": [11.5, 12.8, "at once"], "optB88-vdW": [9.0, 10.7, 11.8], "HSE06-D3(BJ)": [10.0, 11.5, 12.5], "ωB97M-V": [9.7, 11.3, 12.3], "spread": [2.5, 2.1, null]}}}, "fastest_reaction_by_r²SCAN+rVV10_at_250_C": {"equation": "N–H* + SiMe₃(NMe₂) → N–SiMe₃* + HNMe₂", "sort": "exchange of its NMe₂ with the face's N–H", "lengths_at_its_top_Å": {"N–H, parting": 1.58, "H–N, forming": 1.1, "Si–N, forming": 2.41}, "reaction_energy_with_the_by_product_in_the_gas_eV": {"r²SCAN+rVV10": -0.42, "rev-vdW-DF2": -0.34, "optB88-vdW": -0.43, "HSE06-D3(BJ)": -0.54, "ωB97M-V": -0.44, "spread": "0.20 eV (48%)"}, "desorption_barrier_of_the_by_product_eV": {"r²SCAN+rVV10": 0.5, "rev-vdW-DF2": 0.45, "optB88-vdW": 0.59, "HSE06-D3(BJ)": 0.53, "ωB97M-V": 0.55, "spread": "0.14 eV (28%)"}, "vibrations": "calculated", "log10_prefactor_per_second_at_250_C": 11.4}}}, "inhibitor_layers": {"W(110)": {"form": "a layer of SiC₅H₁₄N from SiMe₃(NMe₂), held by C–W and N–W bonds (SiMe₃(NMe₂) → SiC₅H₁₄N* + ½ H₂)", "molecules_in_the_cell": 3, "molecules_per_nm2": 2.0, "height_Å": 5.4, "bonds_to_the_face": {"Si–W": {"for_each_molecule": 0.3, "mean_Å": 3.18}, "C–W": {"for_each_molecule": 2.3, "mean_Å": 2.36}, "N–W": {"for_each_molecule": 1.0, "mean_Å": 2.4}}, "share_of_the_face_hidden_from_above": 0.84, "widest_opening_from_above_Å": 1.4, "widest_opening_with_one_missing_Å": 7.0, "energy_of_adding_the_first_eV": {"r²SCAN+rVV10": -1.63, "rev-vdW-DF2": -1.39, "optB88-vdW": -1.34, "spread": "0.29 eV (18%)"}, "loss_by_heat": {"equation": "C₅H₁₄NSi* → CH₂* + C₄H₁₂NSi*", "doubts": ["Only the scission of one of each molecule's Si–C bonds was searched. Its other bonds may part far sooner.", "Some of these results are doubtful; see the notes after them."], "vibrations": "calculated and estimated", "log10_rate_of_crossing_its_top_per_molecule_per_second": {"r²SCAN+rVV10": [10.7, 11.0, 11.3], "rev-vdW-DF2": [10.5, 10.9, 11.1], "optB88-vdW": [9.7, 10.2, 10.6], "spread": [1.0, 0.8, 0.7]}, "notes_on_the_results": {"doubts": ["By r²SCAN+rVV10 at 250 °C its product mostly falls back, so its rate of crossing is an upper limit on its decomposing by this path.", "In C₅H₁₄NSi* → CH₂* + C₄H₁₂NSi* nothing was followed to the gas. Its products lie where the path ended, which may be far above their lowest places. So the molecule may decompose nearly as fast as it crosses that top."]}}, "loss_by_H₂": {"equation": "C₅H₁₄NSi* + H₂ → SiMe₃(NMe₂) + H*", "doubts": ["Some of these results are doubtful; see the notes after them."], "reaction_energy_with_the_by_product_in_the_gas_eV": {"r²SCAN+rVV10": 0.5, "rev-vdW-DF2": 0.46, "optB88-vdW": 0.57, "spread": "0.11 eV (22%)"}, "vibrations": "calculated", "log10_rate_per_molecule_per_second": {"r²SCAN+rVV10": [-5.7, -1.5, 0.9], "rev-vdW-DF2": [-3.8, -0.5, 1.5], "optB88-vdW": [-4.0, -0.6, 1.6], "spread": [1.9, 1.0, 0.7]}, "notes_on_the_results": {"doubts": ["Its path passes through a minimum at -1.58 eV in r²SCAN+rVV10, and its rate includes the wait there, with another state's vibrations standing in for that minimum's.", "Its saddle is very loose, or another motion's.", "The layer is crowded, in that its weakest molecule gains 0.3 eV less than a lone one in r²SCAN+rVV10. Any one molecule's loss can relieve that, so a fast loss may only thin the layer."]}}}, "Si₃N₄": {"no_layer": "No layer was built, since by r²SCAN+rVV10 the whole molecule leaves within a second even at 100 °C, and no reaction that was found would leave a lasting product within an hour at 1 kPa and up to 400 °C."}}, "precursor_on_a_full_layer": {"W(110)": {"note": "These take the layer as given, though r²SCAN+rVV10 doesn't show it to stay at 150 or 250 or 350 °C.", "cell": "1.48 nm², with 147 atoms in the slab and its layer, 2×2 k-points and a cutoff of 540 eV", "not_searched": ["No attack on the inhibitor was searched, since none of the usual sorts suits it and this precursor."], "whole_molecule": {"held_by": "no bond or hydrogen bond, going by distances", "shortest_distances_Å": {"its C to an inhibitor's H": 2.64}, "height_of_its_W_above_the_undisturbed_layer's_highest_heavy_atom_Å": 2.2, "bader_charge_of_the_bound_molecule_e": -0.09, "binding_energy_eV": {"r²SCAN+rVV10": -0.48, "rev-vdW-DF2": -0.38, "optB88-vdW": -0.62, "spread": "0.24 eV (50%)"}, "vibrations": "estimated", "desorption": {"log10_prefactor_per_second_at_250_C": 16.5, "log10_rate_constant_per_second": {"r²SCAN+rVV10": [12.2, 13.0, "at once"], "rev-vdW-DF2": ["at once", "at once", "at once"], "optB88-vdW": [10.5, 11.6, 12.4]}}}}}, "comparison": {"about": "These are calculated steps on ideal slabs, and no forecast of whether or where a film grows, even where the methods agree. A rule that we built on such steps called 22 of 50 published cases of selective deposition rightly (44%), where always saying “no selectivity” gets 25. What follows comes from the same states as the rates above. The precursor's uptake is how often an empty site gains it for at least a second. Where the bound molecule stays that long, every collision is assumed to count, less any that a calculated saddle before that state turns back. Otherwise it's the collisions times the chance of its likeliest reaction that leaves its central atom there. It has a range where a product can fall back or carry that atom off, or where the whole molecule, if it ignored its neighbours, would fill most sites but leaves within a second, as the further step that uses that state up takes a second or no time. Where r²SCAN+rVV10 has a by-product leave within that second, its calculated exit is the further step, and gives no range. By our own criterion the inhibitor stays where a lone molecule takes the layer's form within 100 s at 100 Pa, and then can't return to the gas within a second. A form that loses an H to a metal, or an acidic one to a bare metallic nitride's N or a metal's adsorbed O (whose hop to the metal is assumed), stays instead unless it's over 0.2 eV uphill in free energy, with that H adsorbed or gone as H₂ at 0.1 Pa, and always where we lack the H's energy. The layer is then taken to be complete, unless heat removes one of its molecules, or takes one over the top of a scission on a metal (other than a β hydrogen's), within a second, which may only thin it, and the precursor then has no rate. Nor has it where a form that wouldn't last crosses such a top, or loses one of two fragments other than H, sooner than it returns to the gas. Otherwise, where no form stays the surface is taken to be clean, though a few molecules may still break there, and where only another form does, whose layer wasn't calculated, the precursor has no rate. A layer is full by our own cut-off on what a further molecule gains, and a missing molecule's site is as it was before the inhibitor came. Further bonds, cross-links and reactions of a molecule's leftover ligands are left out, and only a few sorts of loss were searched. A form that has given off a by-product is assumed not to return, though on a hydroxylated oxide it might, by taking a neighbouring OH's proton.", "the_inhibitor's_fate": {"W(110)": {"note": "These leave out a possible way of decomposing, which wasn't searched.", "r²SCAN+rVV10": ["thins or decomposes", "thins or decomposes", "thins or decomposes"], "rev-vdW-DF2": ["thins or decomposes", "thins or decomposes", "thins or decomposes"], "optB88-vdW": ["thins or decomposes", "thins or decomposes", "thins or decomposes"]}, "Si₃N₄": {"r²SCAN+rVV10": ["reacts too slowly to stay", "reacts too slowly to stay", "reacts too slowly to stay"], "rev-vdW-DF2": ["reacts too slowly to stay", "reacts too slowly to stay", "reacts too slowly to stay"], "optB88-vdW": ["reacts too slowly to stay", "reacts too slowly to stay", "reacts too slowly to stay"], "HSE06-D3(BJ)": ["reacts too slowly to stay", "reacts too slowly to stay", "reacts too slowly to stay"], "ωB97M-V": ["reacts too slowly to stay", "reacts too slowly to stay", "reacts too slowly to stay"]}}, "log10_of_the_precursor's_uptake_on_W(110)_over_that_on_Si₃N₄": {"without the inhibitor": {"r²SCAN+rVV10": [14.0, 12.2, 11.0], "rev-vdW-DF2": [14.3, 12.6, 11.8], "optB88-vdW": [12.4, 11.0, 9.9], "spread": [1.9, 1.6, 1.9]}}, "at_250_C": {"the inhibitor": "By r²SCAN+rVV10, on W(110) the inhibitor thins or decomposes, and on Si₃N₄ it reacts too slowly to stay. On W(110) heat breaks up a better-held molecule of the layer in very roughly 10^-11 s (C₅H₁₄NSi* → CH₂* + C₄H₁₂NSi*, -0.3 eV), though its fragments may rejoin. What that leaves can differ from the calculated gap. On W(110) H₂ removes a better-held molecule of the layer in very roughly 10^2 s (C₅H₁₄NSi* + H₂ → SiMe₃(NMe₂) + H*, +0.5 eV), which may only thin it, as it's crowded. What that leaves can differ from the calculated gap.", "without the inhibitor": "By r²SCAN+rVV10, on W(110) the precursor binds by 5.5 eV and stays, and is assumed to be taken up at every collision, which is an upper limit, as any barrier on its way in is left out. On W(110) its bound state already has a bond far longer than in the gas, and so is partly reacted. On Si₃N₄ the precursor is taken up by reacting (W(CO)₆ → W(CO)₅* + CO), at about 10^-8 s⁻¹. Its calculated uptake is at least tenfold faster on W(110) by all 3 methods."}}, "run_times": {"about": "Measured hours of all the calculations that this pair draws on, most of which other records share. A card is a GPU.", "programs": ["dft", "dft", "PET-MAD-S 1.6.0", "simple-dftd3 1.7"], "r²SCAN+rVV10": {"core_hours": 1712.92}, "rev-vdW-DF2": {"core_hours": 175.43}, "optB88-vdW": {"core_hours": 128.39}, "HSE06-D3(BJ)": {"core_hours": 14.72, "card_hours": 0.03}, "ωB97M-V": {"core_hours": 39.82, "card_hours": 0.07}, "searches, and other runs": {"core_hours": 350.44, "card_hours": 0.14}}}